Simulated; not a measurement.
{"formula": "La5Au2Sb", "space_group": "I4/mcm", "property": "Mössbauer parameters", "of": {"nucleus": "121Sb"}, "method": {"name": "r²SCAN", "program": "dft", "known_error": "In our tests its isomer shifts missed 16 measured ones by 0.5 mm/s on average, and its quadrupole couplings missed 83 measured ones of various elements, three of them Sb's, by 10% in the median."}, "notes": ["The parameters are for atoms at rest. Velocities are for the γ ray of 37.13 keV. The coupling is eQVzz, for the ground level's tabulated quadrupole moment Q of −543 mb (Stone, IAEA, INDC(NDS)-0833, 2021).", "The hyperfine field rests on the calculated magnetic order, leaves out its orbital and dipolar parts, and isn't given as a value. At Sb in Pd₂MnSb it was 15% too large (Phys. Rev. C 13, OSTI 7362589).", "The isomer shift is against InSb, from the density at the nucleus by a straight line that is fitted to the measured shifts of 16 sites. In our tests that line put InSb itself at +0.47 mm/s, and not at zero. How well it ranks similar crystals hasn't been tested.", "Spin–orbit coupling is left out, which can move the gradients at and beside Au and Sb. In our tests it moved some heavy elements' by next to nothing, and Bi's in Bi₂Se₃ by over half.", "The gradients are those of the magnetic state, whose order, uneven filling of the orbitals or slight distortion can give a site a gradient or an asymmetry that the structure's symmetry forbids."], "caution": "Some of these results are doubtful; see the notes after them.", "structure": {"cell": {"a": 8.507, "c": 13.679}, "sites": [["La", "4c", 0, 0, 0], ["La", "16l", 0.1571, 0.6571, 0.1439], ["Au", "8h", 0.3639, 0.8639, 0], ["Sb", "4a", 0, 0, 0.25]], "relaxed_in": "r²SCAN", "starting_structure": "a calculated one, made by putting other elements into a structure from the Materials Project or the Crystallography Open Database and relaxing it with the learned potential PET-OMat"}, "values": {"sites": {"Sb": {"isomer_shift_mm_per_s": 1.4, "quadrupole_coupling_mm_per_s": 2.52, "Vzz_1e21_V_per_m2": -5.75, "asymmetry": 0, "Vzz_axis": "along c (towards a neighbouring La)", "contact_hyperfine_field_T": null}}}, "ground_state": {"method": "r²SCAN", "program": "dft", "energy_above_hull_meV_per_atom": 36, "magnetic_order": "ferromagnetic"}, "notes_on_the_results": {"notes": ["At Sb, a coarser mesh of k-points changes the quadrupole coupling by 0.19 mm/s.", "At Sb the calculation gives a contact hyperfine field of −3.2 T, counted as positive along the crystal's net spin moment.", "By Löwdin's projections, Sb's valence shell holds 1.55 s and 3.85 p electrons, of which the p orbital along the axis of Vzz holds 1.30 electrons, and the two across it 1.27 each on average. These counts move charge from anions to cations, so they compare only between sites with like neighbours, and to about 0.03 electron. In our tests an imbalance of under 0.2 electron followed the gradient poorly. In a few test crystals an s electron was worth about −19 mm/s of shift, and a p electron +1.", "The remaining notes are on the crystal's structure and ground state.", "DFT often gives a metal weak moments that the real one lacks, so this one's may not be real."]}, "run_times": {"this_property": ["r²SCAN single point with electric field gradients, 2 runs (16 atoms, spin-polarised): 2.5 min (200 k-points) and 3.0 min (432 k-points) on 16 vCPUs (Intel Xeon).", "r²SCAN single point, 2 runs (16 atoms, 200 k-points, spin-polarised): 95 s to 2.8 min each on 16 vCPUs (Intel Xeon).", "Together these used 2.6 vCPU-hours."]}}